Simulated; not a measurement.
{"formula": "CaCoZnP", "space_group": "P4/nmm", "property": "relaxed structure and formation energy", "method": {"name": "r²SCAN", "program": "dft", "known_error": "On magnetic metals in our tests, it missed measured formation enthalpies by 0.08 eV per atom and volumes by 2% on average. Its competing phases and elements may have used any of our builds. Put on one zero, their energies agreed within 0.13 meV per atom in nine of ten, but about one magnetic run in fifty ended in another state."}, "notes": ["A learned potential took the relaxation's first steps, and DFT finished it. No distortion of lower symmetry was looked for, except any that an order of spins or orbitals brings, so the crystal may be unstable against one.", "The hull is built from a list of measured and predicted phases of these elements, in the same method. Most of those were relaxed by a learned potential and then loosely by DFT, which in a few left the potential's cell as it was.", "In our tests the cohesive energies of 22 transition metals missed by 0.4 eV per atom on average, and a compound carries its elements' errors in proportion.", "The states at the Fermi level are averaged over about 0.1 eV.", "Our list of phases has no other structure of this formula, so none was compared.", "r²SCAN puts the magnetic metals Cr, Fe and Co too low in energy beside many of their compounds, so one that has been made can seem unstable, most of all where that element is among its competing phases. In our tests, the formation energies of CoSb, Co₂P, Zr₂Co, HfCo₂, FeGe, FeSi and Cr₃Si lay about 0.1 to 0.2 eV per atom above measured ones, but those of Pt's alloys with Cr or Fe (CrPt₃, FePt, FePt₃ and Fe₃Pt) lay about as far below.", "r²SCAN can give a metal moments that are too large, or that the real one lacks, and can choose the wrong order."], "caution": "Some of these results are doubtful; see the notes after them.", "values": {"formation_energy_eV_per_atom": -0.599, "energy_above_hull_meV_per_atom": 140, "cohesive_energy_eV_per_atom": 3.52, "band_gap_eV": 0.0, "states_at_fermi_level_per_eV_per_atom": 0.44, "unenhanced_sommerfeld_coefficient_mJ_per_K2_per_mol_of_atoms": 1.04, "density_g_per_cm3": 4.45, "volume_Å3_per_atom": 18.21, "magnetic_order": "ferromagnetic", "kind_of_order_is_decided_in_this_method": false, "net_moment_μB_per_formula_unit": 0.47, "dimensions_of_bonding": 3, "is_polar": false, "nearest_neighbours_Å": {"Co–P": 2.2, "Zn–Zn": 2.63, "Ca–P": 2.96}, "neighbours": {"Ca": "4 P at 2.96 Å, 4 Co at 3.14 Å and 4 Zn at 3.30 Å [1 more P at 3.70 Å]", "Co": "4 P at 2.20 Å and 4 Co at 2.63 Å [CoP₄ tetrahedron, angles 106 to 116°]", "Zn": "4 Zn at 2.63 Å and 4 Ca at 3.30 Å", "P": "4 Co at 2.20 Å and 4 Ca at 2.96 Å"}, "shortest_distances_of_other_pairs_Å": {"Ca–Ca": 3.72}, "lowest_mixture_of_other_formulas": [{"formula": "Ca2ZnP2", "space_group": "Cmc2_1", "share_of_atoms": 0.625, "formation_energy_eV_per_atom": -1.159, "structure_is_by_analogy": true}, {"formula": "Co2Zn3", "space_group": "P4_132", "share_of_atoms": 0.208, "formation_energy_eV_per_atom": -0.069, "structure_is_from": "our own calculations"}, {"formula": "Co", "share_of_atoms": 0.167}], "energy_above_that_mixture_meV_per_atom": 140}, "structure": {"origin_choice": 2, "cell": {"a": 3.723, "c": 10.511}, "sites": [["Ca", "2c", 0.25, 0.25, 0.2403], ["Co", "2a", 0.75, 0.25, 0], ["Zn", "2b", 0.75, 0.25, 0.5], ["P", "2c", 0.25, 0.25, 0.8886]], "relaxed_in": "r²SCAN", "before_relaxation": {"source": "a calculated one from the Alexandria database", "space_group": "P4/nmm", "origin_choice": 2, "cell": {"a": 3.684, "c": 10.852}, "sites": [["Ca", "2c", 0.25, 0.25, 0.2386], ["Co", "2a", 0.75, 0.25, 0], ["Zn", "2b", 0.75, 0.25, 0.5], ["P", "2c", 0.25, 0.25, 0.8845]]}}, "notes_on_the_results": {"notes": ["Through its 4 P, Ca shares edges with 4 Ca and 4 Co, and corners with 4 Ca (Ca–P–Ca 126°) and 8 Co. Through its 4 P, Co shares edges with 4 Ca and 4 Co, and corners with 8 Ca and 4 Co (Co–P–Co 116°). That count leaves out Zn.", "The formation energy is relative to fcc Ca, ferromagnetic fcc Co (lower in r²SCAN than its usual form), hcp Zn and black P (measured enthalpies usually start from red P or else from white P, which lies higher).", "The magnetic order is undecided, since the lowest states are too close to rank with confidence."]}, "run_times": {"relaxation_and_ground_state": ["The learned potential PET-OMat, first guess at the structure, which DFT may not use (8 atoms): 6 s on 4 vCPUs (AMD EPYC).", "r²SCAN single point, 7 runs: from 8 s (8 atoms, 256 k-points, light settings) to 24 s (16 atoms, 128 k-points, spin-polarised, light settings) on 4 vCPUs (AMD EPYC), summing to 1.9 min.", "r²SCAN single point, 12 runs (spin-polarised): from 9 s (16 atoms, 128 k-points, light settings) to 69 s (32 atoms, 200 k-points) on 16 vCPUs (AMD EPYC), summing to 4.6 min.", "r²SCAN relaxation, 9 runs (spin-polarised): from 14 s (8 atoms, 256 k-points, 5 steps) to 96 s (32 atoms, 200 k-points, 3 steps) on 16 vCPUs (AMD EPYC), summing to 5.7 min.", "r²SCAN single point (8 atoms, 256 k-points, spin-polarised, light settings): 84 s on 4 vCPUs (AMD EPYC).", "r²SCAN single point with band energies (8 atoms, 800 k-points, bands at 156 k-points, spin-polarised): 8 s on 16 vCPUs (AMD EPYC).", "Together these used 3.0 vCPU-hours."]}}